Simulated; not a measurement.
{"formula": "Zr2TeS3", "space_group": "C2/m", "property": "Seebeck coefficient against doping and temperature", "of": {"carriers": "electrons"}, "method": {"name": "Boltzmann equation at a constant relaxation time, on r²SCAN's bands with spin–orbit coupling and without rVV10", "program": "The DFT code and BoltzTraP2 26.3.1", "known_error": "In our tests on six undoped semimetals at 300 K, it had the wrong sign in four, and missed the measured coefficients by 9 to 177 μV/K. In later tests with the DFT code on ScAs and WSi₂, whose bands overlap by over 1 eV, it had the right signs, and missed their small coefficients by up to 7 μV/K. In our tests on 18 doped crystals with gaps under 1 eV in r²SCAN, it missed 76 measured coefficients by 24 μV/K in the median, and nine in ten by under 100. Our checks add no k-points between the lines that a note describes, so a value can occasionally be off by several times what they show, above all where many bands cross near an edge, as in a supercell."}, "notes": ["The undoped values hang on the gap, and the coefficient above all on the assumption that electrons and holes have the same relaxation time.", "Each mass is that of one parabolic band with as many electrons and the same conductivity or Seebeck coefficient. Those are of the electrons alone, and count the undoped crystal's own among them.", "While one sign of carrier conducts, the coefficient depends on how the relaxation time changes with energy, and not on its length. The second set of values has scattering in proportion to the density of states, which in doped crystals missed measurements by more, nearly always falling short, and sometimes had the wrong sign.", "Doping only moves the Fermi level in the static crystal's bands, which is crude at 10²¹ per cm³. Phonon drag and polarons are left out, and whether the crystal can be so doped or so heated isn't calculated."], "caution": "Some of these results are doubtful; see the notes after them.", "structure": {"cell": {"a": 14.169, "b": 3.753, "c": 12.967, "beta": 117.4}, "sites": [["Zr", "4i", 0.2526, 0, 0.1232], ["Zr", "4i", 0.2458, 0, 0.6203], ["Te", "4i", 0.1009, 0, 0.2159], ["S", "4i", 0.139, 0, 0.7347], ["S", "4i", 0.3622, 0, 0.5125], ["S", "4i", 0.3618, 0, 0.014]], "relaxed_in": "r²SCAN+rVV10", "starting_structure": "a calculated one from the Alexandria database"}, "values": {"net_doping_per_cm3": [1e+18, 1e+19, 1e+20, 1e+21], "seebeck_coefficient_microvolt_per_K": {"300 K": [109, -134, -193, -78], "600 K": [82, 61, -139, -129], "900 K": [59, 53, -25, -152]}, "seebeck_coefficient_with_scattering_by_density_of_states_microvolt_per_K": {"300 K": [229, 154, -129, -24], "600 K": [167, 170, 118, -64], "900 K": [137, 138, 145, -32]}, "seebeck_coefficient_by_axis_microvolt_per_K": {"best conducting": {"300 K": [224, -242, -192, -62], "600 K": [148, 136, -195, -103], "900 K": [109, 104, 40, -174]}, "second": {"300 K": [-35, 29, -203, -106], "600 K": [-25, -52, -68, -163], "900 K": [-42, -50, -120, -132]}, "third": {"300 K": [-327, -326, -168, -42], "600 K": [-275, -275, -229, -76], "900 K": [-252, -252, -235, -107]}}, "conductivity_over_relaxation_time_1e18_per_ohm_m_s": {"300 K": [0.58, 0.57, 3.3, 27], "600 K": [4.0, 3.8, 4.1, 25], "900 K": [9.0, 8.8, 8.1, 24]}, "conductivity_over_relaxation_time_by_axis_1e18_per_ohm_m_s": {"best conducting": {"300 K": [1.0, 0.85, 5.9, 43], "600 K": [7.9, 7.3, 6.0, 37], "900 K": [19, 18, 15, 36]}, "second": {"300 K": [0.63, 0.73, 3.0, 32], "600 K": [3.9, 3.9, 5.7, 34], "900 K": [7.8, 7.8, 8.6, 32]}, "third": {"300 K": [0.065, 0.14, 1.0, 5.1], "600 K": [0.27, 0.31, 0.77, 4.2], "900 K": [0.46, 0.49, 0.75, 3.4]}}, "undoped_seebeck_coefficient_microvolt_per_K": {"300 K": 134, "600 K": 85, "900 K": 60}, "undoped_seebeck_coefficient_with_scattering_by_density_of_states_microvolt_per_K": {"300 K": 229, "600 K": 167, "900 K": 136}, "undoped_seebeck_coefficient_by_axis_microvolt_per_K": {"best conducting": {"300 K": 234, "600 K": 149, "900 K": 109}, "second": {"300 K": -1, "600 K": -22, "900 K": -41}, "third": {"300 K": -318, "600 K": -275, "900 K": -252}}, "undoped_conductivity_over_relaxation_time_1e18_per_ohm_m_s": {"300 K": 0.61, "600 K": 4.0, "900 K": 9.0}, "undoped_conductivity_over_relaxation_time_by_axis_1e18_per_ohm_m_s": {"best conducting": {"300 K": 1.1, "600 K": 8.0, "900 K": 19}, "second": {"300 K": 0.64, "600 K": 3.9, "900 K": 7.8}, "third": {"300 K": 0.059, "600 K": 0.27, "900 K": 0.46}}, "undoped_carriers_of_each_sign_per_cm3": {"300 K": 4.3e+18, "600 K": 3.2e+19, "900 K": 8.3e+19}, "fermi_level_above_the_conduction_band_bottom_eV": {"300 K": [-0.07, -0.05, 0.02, 0.15], "600 K": [-0.1, -0.1, -0.04, 0.12], "900 K": [-0.14, -0.13, -0.09, 0.09]}, "conductivity_mass_in_electron_masses": {"300 K": [0.82, 0.83, 0.86, 1.1], "600 K": [0.97, 0.97, 0.99, 1.1], "900 K": [1.1, 1.1, 1.1, 1.2]}, "seebeck_mass_in_electron_masses": {"300 K": [2.0, 2.0, 2.0, 2.7], "600 K": [2.2, 2.2, 2.3, 2.5], "900 K": [2.3, 2.3, 2.3, 2.3]}, "highest_power_factor_over_relaxation_time_1e10_W_per_m_K2_s": {"300 K": 16, "600 K": 42, "900 K": 55}, "doping_at_that_power_factor_per_cm3": {"300 K": 1e+21, "600 K": 1e+21, "900 K": 1e+21}, "seebeck_coefficient_at_that_power_factor_microvolt_per_K": {"300 K": -78, "600 K": -129, "900 K": -152}, "with_a_coefficient_of_at_least_100_microvolt_per_K": {"highest_power_factor_over_relaxation_time_1e10_W_per_m_K2_s": {"300 K": 14}, "doping_at_that_power_factor_per_cm3": {"300 K": 5e+20}, "seebeck_coefficient_at_that_power_factor_microvolt_per_K": {"300 K": -101}}, "gap_of_these_bands_eV": 0.1}, "ground_state": {"method": "r²SCAN+rVV10", "program": "dft", "energy_above_hull_meV_per_atom": 12, "magnetic_order": "none"}, "notes_on_the_results": {"notes": ["The undoped crystal's own electrons and holes change the coefficient by 10 μV/K or more up to 10¹⁹ per cm³ at 300 K, up to 10²⁰ at 600 K and up to 10²¹ at 900 K, and the second set's often at heavier doping and lower temperature too. Those values, of which some even have their sign reversed, hang on the gap, and on giving electrons and holes the same relaxation time. r²SCAN usually makes a gap too narrow. HSE06 gives these bands a gap of 0.39 eV.", "The bands have a gap of 0.10 eV, against a gap of 0.15 eV without spin–orbit coupling. A narrow gap or an overlap can change much with the method, and these results with it.", "Within 0.3 eV of their bottom, the conduction bands have minima at the zone-boundary point k = (0.5, 0.5, 0) (2 valleys), at a point near k = (0, 0.5, 0) (2 valleys, 0.11 eV higher), at Γ (one valley, 0.13 eV higher) and at the zone-boundary point k = (0, 0, 0.5) (one valley, 0.25 eV higher). Here k is in the reciprocal axes of the conventional cell. Valleys with a barrier of under 15 meV between them count as one. Where two bands cross, the interpolation can make the crossing look like a valley.", "The sums count the calculated bands' states within 1.2 eV of the band edges, with BoltzTraP2's limit on the Fermi function's argument (fd._FD_XMAX) set to 60. For the second set, our script finds the mean squared velocity at each energy in bins of 0.005 meV, on up to eight randomly shifted k-meshes.", "BoltzTraP2 interpolated the bands from 917 k-points that symmetry leaves distinct, and misses further points near the edges by about 1 meV. The crystal's lattice planes lie up to 11.5 Å apart, so each k-point near a band edge was put on a line of 12 across the zone, at right angles to those planes. As a check, the sums were repeated with lines of half as many, and with a Fourier series that is smoother from one line to the next, and on a coarser mesh of the interpolated bands, each time with other random shifts. That changes the given tables of Seebeck coefficients and conductivities by 1% or less, with a coefficient's size taken as at least 86 μV/K and at most 500.", "The values without an axis are for grains of all orientations side by side. In so low a symmetry the axes are the conductivity's principal ones, which are found anew at each doping and temperature. It can conduct under 5% as well along the third as it does at best, so the coefficient there is of little use, and a few carriers of the other sign can set it.", "The highest power factor is sought among the dopings of 10¹⁷ to 10²¹ per cm³ that give the coefficient the carriers' own sign, and leave the Fermi level within 0.5 eV of the gap. At 300, 600 and 900 K it is still rising at one of those limits. At 300 K its coefficient is under 100 μV/K in size, so the carriers' own conduction of heat would leave a poor thermoelectric.", "The remaining notes are on the crystal's structure and ground state.", "In r²SCAN+rVV10, a gap as narrow as this crystal's is often half the real one, or less."]}, "run_times": {"this_property": ["r²SCAN single point, 2 runs (12 atoms): 10 s (36 k-points) and 18 s (144 k-points) on 4 vCPUs (AMD EPYC).", "r²SCAN single point with band energies (12 atoms, 108 k-points, bands at 125 k-points): 14 s on 16 vCPUs (AMD EPYC).", "r²SCAN single point with band energies (12 atoms, 108 k-points, bands at 18 k-points): 12 s on 4 vCPUs (AMD EPYC).", "r²SCAN+SOC single point with band energies, 3 runs (12 atoms, 80 k-points): from 21 s (bands at 43 k-points) to 61 s (bands at 187 k-points) on 16 vCPUs, summing to 2.3 min.", "r²SCAN+SOC single point with band energies, 3 runs (12 atoms, 80 k-points): from 2.1 min to 3.8 min (both of those: bands at 182 k-points) on 16 vCPUs (Intel Xeon), summing to 8.4 min.", "BoltzTraP2, band interpolation and Boltzmann transport, 4 runs (12 atoms, 10 bands): from 10 s (767 irreducible k-points) to 20 s (917 irreducible k-points) on 4 vCPUs (AMD EPYC), summing to 50 s.", "BoltzTraP2, band interpolation and search for valleys (12 atoms, 10 bands, 378 irreducible k-points): 3 s on 4 vCPUs (Intel Xeon).", "Together these used 3.0 vCPU-hours."]}}